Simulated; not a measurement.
{"formula": "W2Co3Ir3", "space_group": "Pm", "property": "electric field gradients and quadrupole couplings", "method": {"name": "r²SCAN", "program": "dft", "known_error": "These runs use the DFT code's usual PAW data, as the ground state did."}, "notes": ["The gradients are for atoms at rest. Vzz is the tensor's principal value of largest size. A coupling is the size of eQVzz/h, for the isotope's tabulated quadrupole moment Q (Stone, IAEA, INDC(NDS)-0833, 2021). A site's number counts its element's sites in the structure's order.", "Spin–orbit coupling is left out, which can move the gradients at and beside W and Ir. In our tests it moved some heavy elements' by next to nothing, and Bi's in Bi₂Se₃ by over half.", "We haven't compared a gradient at W1 and W2 with measurement, so the known error doesn't cover it.", "The gradients are those of the magnetic state, whose order, uneven filling of the orbitals or slight distortion can give a site a gradient or an asymmetry that the structure's symmetry forbids. Where it makes a site's atoms differ, the largest is given. An NQR line leaves out the hyperfine field of that order, which would split it.", "The remaining notes are on the crystal's structure and ground state.", "r²SCAN puts the magnetic metals Cr, Fe and Co too low in energy beside many of their compounds, so one that has been made can seem unstable, most of all where that element is among its competing phases.", "r²SCAN can give a metal moments that are too large, or that the real one lacks, and can choose the wrong order."], "caution": "Some of these results are doubtful; see the notes after them.", "structure": {"cell": {"a": 5.32, "b": 4.275, "c": 5.335, "beta": 119.46}, "sites": [["W", "1a", 0, 0, 0], ["W", "1b", 0.3229, 0.5, 0.6617], ["Co", "1a", 0.4804, 0, 0.9881], ["Co", "1a", 0.991, 0, 0.496], ["Co", "1b", 0.328, 0.5, 0.1523], ["Ir", "1a", 0.4844, 0, 0.4819], ["Ir", "1b", 0.82, 0.5, 0.1598], ["Ir", "1b", 0.8375, 0.5, 0.6591]], "relaxed_in": "r²SCAN", "starting_structure": "a calculated one from the Open Quantum Materials Database"}, "values": {"sites": {"W1": {"Vzz_1e21_V_per_m2": -11.7, "asymmetry": 0.91}, "W2": {"Vzz_1e21_V_per_m2": 5.02, "asymmetry": 0.36}, "Co1": {"Vzz_1e21_V_per_m2": -2.2, "asymmetry": 0.86, "isotope": "59Co", "quadrupole_coupling_size_MHz": 22.3, "highest_NQR_line_MHz": 4.4}, "Co2": {"Vzz_1e21_V_per_m2": -2.32, "asymmetry": 0.52, "isotope": "59Co", "quadrupole_coupling_size_MHz": 23.5, "highest_NQR_line_MHz": 4.9}, "Co3": {"Vzz_1e21_V_per_m2": -2.19, "asymmetry": 0.33, "isotope": "59Co", "quadrupole_coupling_size_MHz": 22.3, "highest_NQR_line_MHz": 4.72}, "Ir1": {"Vzz_1e21_V_per_m2": -9.25, "asymmetry": 0.36, "Vzz_axis": "along b", "isotope": "191Ir", "quadrupole_coupling_size_MHz": 183, "highest_NQR_line_MHz": 93.2}, "Ir2": {"Vzz_1e21_V_per_m2": 7.38, "asymmetry": 0.55, "Vzz_axis": "towards a neighbouring Co", "isotope": "191Ir", "quadrupole_coupling_size_MHz": 146, "highest_NQR_line_MHz": 76.4}, "Ir3": {"Vzz_1e21_V_per_m2": 10.0, "asymmetry": 0.38, "Vzz_axis": "at 29° to its shortest bond (to W)", "isotope": "191Ir", "quadrupole_coupling_size_MHz": 198, "highest_NQR_line_MHz": 101}}}, "ground_state": {"method": "r²SCAN", "program": "dft", "energy_above_hull_meV_per_atom": 50, "magnetic_order": "antiferromagnetic", "kind_of_order_is_decided_in_this_method": false}, "notes_on_the_results": {"notes": ["By Löwdin's projections in the DFT code, Ir1's d orbitals hold 7.94 electrons, and dxy + dx²−y² − (dxz + dyz)/2 − dz² is +0.02, with z along the axis of Vzz; Ir2's d orbitals hold 7.94 electrons, and dxy + dx²−y² − (dxz + dyz)/2 − dz² is −0.01, with z along the axis of Vzz; Ir3's d orbitals hold 7.90 electrons, and dxy + dx²−y² − (dxz + dyz)/2 − dz² is +0.01, with z along the axis of Vzz. These counts move charge from anions to cations, so they compare only between sites with like neighbours, and to about 0.03 electron. A positive imbalance makes Vzz more positive, but uneven p orbitals, which aren't counted, often outweigh it.", "The gradient at Ir1, Ir2 and Ir3 is less sure than the known error says.", "At W1, W2, Co1, Co2 and Co3, a coarser mesh of k-points may change the gradient by up to a quarter, or by 0.04 × 10²¹ V/m² where it is small.", "Where the asymmetry is near 1, Vzz's sign and axis say little.", "The remaining notes are on the crystal's structure and ground state.", "The magnetic order is undecided, since the lowest states are too close to rank with confidence."]}, "run_times": {"this_property": ["r²SCAN single point with electric field gradients (16 atoms, 880 k-points, spin-polarised): 4.7 min on 16 vCPUs (Intel Xeon).", "r²SCAN single point with electric field gradients on a coarser k-mesh as a check (16 atoms, 420 k-points, spin-polarised): 2.2 min on 16 vCPUs (Intel Xeon).", "r²SCAN single point (16 atoms, 420 k-points, spin-polarised): 2.2 min on 16 vCPUs (AMD EPYC).", "Together these used 2.4 vCPU-hours."]}}